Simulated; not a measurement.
{"formula": "Na2LaPuSe4", "space_group": "P2/m", "property": "magnetic ground state among collinear orders", "method": {"name": "r²SCAN+rVV10", "program": "dft", "known_error": "On compounds of Ce, Yb and the actinides in our tests, it told rightly whether a magnet has a net moment or is an antiferromagnet in 29 of 41, and gave moments to 30 of 43 that have no magnetic order."}, "notes": ["The moments are spins alone, and a site's is that within a sphere whose radius is about 0.4 of its atom's shortest bond.", "The values with spin–orbit coupling rest on a further run, with no atom moved and the spins started along c. All the others leave it out. A small change in an actinide's spin doesn't show that the coupling matters little.", "A partly filled 5f shell has several states in r²SCAN, and a calculation can end in one that is up to 0.1 eV per atom above the lowest, with another gap and another ranking of the magnetic orders.", "The moments on plutonium are the spins alone, without the orbital moment, which opposes the spin and is usually as large or larger. The real moments on plutonium, and their order, may be quite different, or they may vanish. With five 5f electrons plutonium's real moment is about 1 μB at most, and with six it is zero, so a larger spin here doesn't mean a larger real moment.", "r²SCAN puts the filled 5f levels of plutonium too high and the empty ones too low, so the real gap may be much wider than r²SCAN's.", "With spin–orbit coupling a gap in r²SCAN+rVV10 is usually too narrow, so it needn't be nearer the real one than the gap without."], "caution": "Some of these results are doubtful; see the notes after them.", "values": {"magnetic_order": "antiferromagnetic", "kind_of_order_is_decided_in_this_method": false, "net_moment_μB_per_formula_unit": 0.0, "site_moments_μB": {"Pu": [4.82, -4.82]}, "with_spin_orbit": {"sizes_of_spin_moments_μB": {"Pu": 4.64}}, "without_it_on_the_same_k_points": {"sizes_of_spin_moments_μB": {"Pu": 4.82}}, "list_of_orders": [{"order": "the ground state's order (spins opposed in all of the Pu–Pu pairs at 4.31 Å, none at 7.27 Å and all at 7.41 Å)", "energy_meV_per_magnetic_atom": -1.5}, {"order": "spins opposed in all of the Pu–Pu pairs at 4.31 Å, all at 7.27 Å and none at 7.41 Å", "energy_meV_per_magnetic_atom": -1.4}, {"order": "spins opposed in all of the Pu–Pu pairs at 4.31 Å, all at 7.27 Å and all at 7.41 Å", "energy_meV_per_magnetic_atom": -1.3}, {"order": "spins opposed in all of the Pu–Pu pairs at 4.31 Å, none at 7.27 Å and none at 7.41 Å", "energy_meV_per_magnetic_atom": -1.2}, {"order": "parallel spins", "energy_meV_per_magnetic_atom": 0}]}, "structure": {"cell": {"a": 7.265, "b": 4.306, "c": 7.41, "beta": 110.04}, "sites": [["Na", "1a", 0, 0, 0], ["Na", "1f", 0, 0.5, 0.5], ["La", "1e", 0.5, 0.5, 0], ["Pu", "1g", 0.5, 0, 0.5], ["Se", "2m", 0.2587, 0, 0.7468], ["Se", "2n", 0.2624, 0.5, 0.2605]], "relaxed_in": "r²SCAN+rVV10", "starting_structure": "a calculated one from the Alexandria database"}, "ground_state": {"method": "r²SCAN+rVV10", "program": "dft", "energy_above_hull_meV_per_atom": 2}, "notes_on_the_results": {"notes": ["By their coarse meshes of k-points, the list's energies can be several meV off.", "The magnetic order is undecided, since the lowest states are too close to rank with confidence. One of them has a net moment of 5.0 μB per formula unit, and the values are for another. Spins are opposed in all of the Pu–Pu pairs at 4.31 Å. The spins form alternating (011) layers, 3.7 Å apart.", "This is the lowest state found from eight collinear starts. The list's distances and energies, per Pu, are from rougher runs with fewer k-points, on the structure relaxed from parallel spins. With the full k-points, and relaxed only where that promised a gain, this state lies 0.8 meV per Pu below parallel spins. Relaxing this order promised next to no gain, so its structure is the one to which the parallel start relaxed. The gap depends on the order: in r²SCAN+rVV10 and on the same k-points, another state, with a net moment of 5.0 μB per formula unit, has a gap that is 0.30 eV narrower. In the rougher runs, an opposed order at −1.2 meV per Pu has a gap in r²SCAN+rVV10 that is 0.36 eV wider than parallel spins'. The list leaves out further states, from −0.3 up."]}}